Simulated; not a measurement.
{"material": "amorphous Si₀.₈Mg₀.₂O₁.₈ on InGaP₂", "family": "amorphous insulators on silicon, germanium and other cubic channels", "design": {"channel": "InGaP2", "host": "Si", "guest": "Mg", "share": 0.2, "nitrogen": 0}, "what": "one cell of amorphous Si₀.₈Mg₀.₂O₁.₈", "formula": "Mg8O72Si32", "method": "Quenched from the melt with the learned potential PET-MAD, which also gave the vibrations, and relaxed with its cell in r²SCAN (our DFT code). The gap with vibrations is from one snapshot, so its difference from the gap at rest is noisy. A gap is at Γ. It passes over one filled level for every 20 anions, and up to as many empty ones that are spread over fewer than ten atoms. The optical permittivity is from r²SCAN in VASP.", "check_against_measurements": {"summary": "This method failed its check, against internal photoemission from one group on 12 channels and photoemission from seven groups on silicon. Between channels, a change in the insulator's conduction edge over the channel's valence edge was 0.68 eV off (root mean square), where 0.5 was allowed and predicting no change gives 0.70. A change of insulator was 0.69 eV off for electrons, against 0.64, and 0.87 for holes, against 0.92. Without silica, both were about twice as far off as predicting no change. Against internal photoemission, the conduction edges of insulators other than silica lay 0.5 eV too low on silicon, on average, and 0.5 eV too high on germanium. Barriers for holes were 0.7 eV too high on average, and Al₂O₃'s and HfO₂'s on silicon 0.9 to 2.3 eV too high. Nine of the alloy channels weren't compared, SiGe among them. The channel's gap, which the barrier for electrons subtracts, is unchecked, as are the density, the permittivity and the bonds.", "properties": {}}, "caveats": ["By our own rule, a cell is partly crystallised if its cations' strongest Bragg peak is over half a perfect crystal's. Glassy ones have 0.15 to 0.4 of it, and some lie between.", "The hybrid's gaps of these glasses can miss those of real films by about 2 eV either way. Silica's is 9.9 eV against a measured 8.9 (Afanas'ev and Stesmans, 2000)."], "quench_ps": 13.8, "partly_crystallised": false, "density_g_cm3": 2.324, "optical_permittivity_zz": 2.204, "gap_ev": {"r2scan": 4.929, "hse06": 6.038, "dielectric_dependent_pbe0": 8.849, "dielectric_dependent_pbe0_with_vibrations": 8.589}, "cations": {"Mg": {"anions_around": 4.375, "median_bond_angstrom": 1.993}, "Si": {"anions_around": 4.0, "median_bond_angstrom": 1.622}}, "largest_force_left_ev_angstrom": 0.022, "structure_from_learned_potential": {"lattice_angstrom": [[11.691, 0.0, 0.0], [0.0, 11.691, 0.0], [0.0, 0.0, 11.691]], "sites_fractional": [["Mg", 0.4125, 0.575, 0.1405], ["O", 0.8333, 0.1149, 0.7651], ["Si", 0.1809, 0.5439, 0.2792], ["O", 0.8411, 0.9795, 0.3762], ["Si", 0.9504, 0.2961, 0.5315], ["Si", 0.3819, 0.9412, 0.5203], ["Mg", 0.6938, 0.4375, 0.1908], ["O", 0.837, 0.5687, 0.13], ["O", 0.4309, 0.2891, 0.3971], ["O", 0.4862, 0.7409, 0.1067], ["O", 0.642, 0.48, 0.6058], ["Si", 0.5003, 0.0895, 0.1755], ["Si", 0.7598, 0.4191, 0.6444], ["O", 0.548, 0.6582, 0.5204], ["O", 0.8936, 0.711, 0.7036], ["O", 0.0595, 0.0396, 0.3778], ["O", 0.2828, 0.9756, 0.4306], ["Si", 0.1306, 0.5608, 0.9015], ["O", 0.2056, 0.9692, 0.2224], ["Mg", 0.6445, 0.0083, 0.9616], ["O", 0.7921, 0.2454, 0.0766], ["O", 0.4266, 0.4684, 0.532], ["Mg", 0.3677, 0.8753, 0.8344], ["Si", 0.4714, 0.3927, 0.0087], ["O", 0.0226, 0.5836, 0.819], ["O", 0.4503, 0.5237, 0.9531], ["O", 0.6049, 0.1267, 0.0865], ["O", 0.0982, 0.4441, 0.9664], ["O", 0.2229, 0.3047, 0.0883], ["O", 0.9075, 0.1755, 0.4743], ["Si", 0.6049, 0.7001, 0.1759], ["Si", 0.5206, 0.5456, 0.5993], ["O", 0.6653, 0.182, 0.8974], ["O", 0.503, 0.9191, 0.9406], ["O", 0.9044, 0.7608, 0.3734], ["Si", 0.1851, 0.9364, 0.6761], ["Si", 0.0348, 0.7415, 0.3288], ["O", 0.0428, 0.744, 0.1924], ["Si", 0.8909, 0.0228, 0.8549], ["O", 0.9033, 0.8813, 0.5625], ["O", 0.5853, 0.5661, 0.1834], ["O", 0.3874, 0.1517, 0.1353], ["Si", 0.9293, 0.0885, 0.3707], ["Mg", 0.1612, 0.2165, 0.6721], ["O", 0.0959, 0.8302, 0.6633], ["O", 0.9196, 0.7568, 0.0156], ["Mg", 0.3258, 0.2848, 0.2218], ["Si", 0.1514, 0.0715, 0.8805], ["Si", 0.956, 0.8311, 0.6786], ["Si", 0.1679, 0.9594, 0.3555], ["O", 0.2042, 0.2357, 0.3249], ["Si", 0.2076, 0.9506, 0.088], ["O", 0.6142, 0.2004, 0.4899], ["O", 0.7048, 0.8216, 0.4773], ["Si", 0.5805, 0.7685, 0.4419], ["Si", 0.3887, 0.3367, 0.5226], ["Si", 0.8878, 0.2654, 0.1758], ["O", 0.5014, 0.9511, 0.1613], ["Si", 0.3891, 0.5909, 0.8418], ["O", 0.8039, 0.6204, 0.9047], ["O", 0.8024, 0.9917, 0.9514], ["O", 0.2316, 0.4519, 0.3685], ["O", 0.4163, 0.4074, 0.1346], ["O", 0.6273, 0.322, 0.286], ["O", 0.4333, 0.2936, 0.9267], ["O", 0.2089, 0.0661, 0.0102], ["O", 0.2493, 0.3135, 0.5371], ["O", 0.0393, 0.355, 0.4373], ["O", 0.5975, 0.7512, 0.3049], ["O", 0.0972, 0.4706, 0.1884], ["O", 0.2096, 0.9535, 0.8183], ["O", 0.5359, 0.1147, 0.305], ["O", 0.0005, 0.2911, 0.101], ["O", 0.4481, 0.2619, 0.6239], ["Si", 0.0495, 0.7595, 0.0561], ["O", 0.4531, 0.0502, 0.5623], ["O", 0.0686, 0.6061, 0.3486], ["Si", 0.1086, 0.3728, 0.0835], ["Si", 0.5344, 0.1562, 0.5942], ["O", 0.1519, 0.0561, 0.6274], ["O", 0.0156, 0.0755, 0.8909], ["O", 0.2749, 0.6185, 0.2207], ["O", 0.4635, 0.5648, 0.7248], ["O", 0.8368, 0.3789, 0.5372], ["O", 0.8503, 0.3758, 0.2475], ["O", 0.615, 0.1155, 0.6984], ["O", 0.7069, 0.7415, 0.0902], ["O", 0.906, 0.1499, 0.2491], ["O", 0.3164, 0.8749, 0.0479], ["O", 0.0974, 0.8867, 0.0372], ["Si", 0.1735, 0.3309, 0.4132], ["Si", 0.8882, 0.6051, 0.7933], ["O", 0.9274, 0.9112, 0.7836], ["O", 0.125, 0.8287, 0.3838], ["O", 0.7233, 0.3112, 0.7224], ["O", 0.3882, 0.7232, 0.8634], ["Si", 0.7155, 0.1837, 0.7666], ["O", 0.3173, 0.8917, 0.6388], ["Si", 0.8344, 0.8607, 0.4461], ["Si", 0.6672, 0.2372, 0.0253], ["Si", 0.8156, 0.6674, 0.0369], ["Mg", 0.3069, 0.2104, 0.9837], ["O", 0.2537, 0.5469, 0.8377], ["O", 0.6136, 0.3653, 0.0357], ["O", 0.8337, 0.5014, 0.7241], ["O", 0.4728, 0.8537, 0.4654], ["Mg", 0.941, 0.5102, 0.245], ["O", 0.2111, 0.1839, 0.8319], ["O", 0.1313, 0.667, 0.9936], ["Si", 0.5622, 0.2383, 0.3653], ["Si", 0.4538, 0.8687, 0.0609], ["O", 0.0164, 0.2827, 0.6477]]}, "structure_after_r2scan": {"lattice_angstrom": [[11.477, 0.049, 0.247], [0.049, 11.972, 0.201], [0.247, 0.201, 11.685]], "sites_fractional": [["Mg", 0.4155, 0.5705, 0.1378], ["O", 0.8283, 0.1196, 0.7657], ["Si", 0.1776, 0.5438, 0.2757], ["O", 0.8366, 0.9833, 0.3835], ["Si", 0.9483, 0.2899, 0.5311], ["Si", 0.3826, 0.9404, 0.5102], ["Mg", 0.6887, 0.4319, 0.1875], ["O", 0.8423, 0.5715, 0.1363], ["O", 0.4373, 0.3077, 0.4016], ["O", 0.4836, 0.7446, 0.1264], ["O", 0.6471, 0.4841, 0.6061], ["Si", 0.4889, 0.0901, 0.1796], ["Si", 0.761, 0.4197, 0.6517], ["O", 0.5443, 0.6581, 0.5206], ["O", 0.889, 0.7122, 0.7095], ["O", 0.0585, 0.0367, 0.3808], ["O", 0.2862, 0.9755, 0.417], ["Si", 0.1317, 0.5683, 0.9], ["O", 0.1971, 0.9731, 0.2141], ["Mg", 0.6555, 0.0069, 0.9783], ["O", 0.7948, 0.2419, 0.0753], ["O", 0.4257, 0.4678, 0.549], ["Mg", 0.3742, 0.8743, 0.8667], ["Si", 0.4732, 0.394, 0.006], ["O", 0.029, 0.5849, 0.8112], ["O", 0.4571, 0.5272, 0.9577], ["O", 0.6077, 0.1225, 0.1], ["O", 0.0917, 0.4579, 0.9724], ["O", 0.2243, 0.3101, 0.0754], ["O", 0.9041, 0.1751, 0.4745], ["Si", 0.6063, 0.6949, 0.182], ["Si", 0.5225, 0.5469, 0.603], ["O", 0.659, 0.1771, 0.905], ["O", 0.5171, 0.9165, 0.9591], ["O", 0.9025, 0.7679, 0.3688], ["Si", 0.1901, 0.9313, 0.677], ["Si", 0.0346, 0.7436, 0.322], ["O", 0.0454, 0.751, 0.1856], ["Si", 0.8907, 0.0257, 0.8497], ["O", 0.9112, 0.8744, 0.5591], ["O", 0.584, 0.5638, 0.1875], ["O", 0.3829, 0.151, 0.1217], ["Si", 0.9271, 0.0886, 0.3741], ["Mg", 0.1637, 0.2088, 0.6629], ["O", 0.0917, 0.8341, 0.6836], ["O", 0.9188, 0.7572, 0.0095], ["Mg", 0.3225, 0.282, 0.2067], ["Si", 0.1622, 0.0687, 0.867], ["Si", 0.9492, 0.8322, 0.6839], ["Si", 0.1672, 0.9567, 0.3509], ["O", 0.2099, 0.2456, 0.3261], ["Si", 0.2029, 0.9533, 0.081], ["O", 0.6112, 0.1915, 0.4822], ["O", 0.7051, 0.8196, 0.4843], ["Si", 0.5842, 0.7673, 0.4431], ["Si", 0.3893, 0.3411, 0.5285], ["Si", 0.8851, 0.2637, 0.1761], ["O", 0.4879, 0.9537, 0.1788], ["Si", 0.3965, 0.596, 0.8473], ["O", 0.8091, 0.6108, 0.9106], ["O", 0.8164, 0.0034, 0.9642], ["O", 0.2294, 0.4598, 0.3714], ["O", 0.4179, 0.4055, 0.1347], ["O", 0.6283, 0.3019, 0.2686], ["O", 0.4329, 0.3063, 0.9201], ["O", 0.2087, 0.0665, 1.0], ["O", 0.2468, 0.3181, 0.5373], ["O", 0.0364, 0.3551, 0.4348], ["O", 0.6133, 0.7428, 0.3089], ["O", 0.0972, 0.465, 0.1934], ["O", 0.2285, 0.953, 0.8144], ["O", 0.5031, 0.1211, 0.3103], ["O", 0.0021, 0.2928, 0.1007], ["O", 0.4413, 0.2533, 0.6228], ["Si", 0.0494, 0.7645, 0.0489], ["O", 0.4512, 0.0438, 0.5626], ["O", 0.0621, 0.6086, 0.3417], ["Si", 0.1077, 0.3779, 0.0832], ["Si", 0.5298, 0.1499, 0.592], ["O", 0.1562, 0.0507, 0.6301], ["O", 0.0243, 0.0657, 0.8651], ["O", 0.2712, 0.6171, 0.2094], ["O", 0.4727, 0.5701, 0.7307], ["O", 0.8351, 0.3739, 0.5429], ["O", 0.8449, 0.3722, 0.2449], ["O", 0.6098, 0.1218, 0.7], ["O", 0.705, 0.7356, 0.0862], ["O", 0.9059, 0.1505, 0.2516], ["O", 0.3188, 0.8786, 0.0472], ["O", 0.0976, 0.8894, 0.026], ["Si", 0.1758, 0.3376, 0.4132], ["Si", 0.8905, 0.6014, 0.7926], ["O", 0.8979, 0.9129, 0.7785], ["O", 0.1267, 0.8262, 0.3755], ["O", 0.7165, 0.3155, 0.7338], ["O", 0.3977, 0.7239, 0.8704], ["Si", 0.7073, 0.1865, 0.7706], ["O", 0.3118, 0.8798, 0.6203], ["Si", 0.8357, 0.8618, 0.4485], ["Si", 0.667, 0.2326, 0.0308], ["Si", 0.8189, 0.6639, 0.0374], ["Mg", 0.3058, 0.2145, 0.9694], ["O", 0.2609, 0.5523, 0.8415], ["O", 0.615, 0.3602, 0.0323], ["O", 0.8377, 0.5006, 0.7248], ["O", 0.478, 0.8565, 0.4545], ["Mg", 0.9362, 0.5034, 0.2535], ["O", 0.2222, 0.1814, 0.8195], ["O", 0.1322, 0.6747, 0.9844], ["Si", 0.555, 0.2354, 0.3621], ["Si", 0.4561, 0.8708, 0.0794], ["O", 0.0143, 0.2704, 0.6446]]}, "run_times": ["r²SCAN and HSE06 on the channel's crystal in our DFT code (8 atoms): 85 s on 16 vCPUs (Intel Xeon).", "melt, quench and vibrations of the glass with PET-MAD, 6 runs (112 atoms): 4,597 to 8,632 s each on 4 vCPUs (AMD EPYC).", "r²SCAN relaxation of the glass in our DFT code, 6 runs (112 atoms): 106 to 1,488 s each on 16 vCPUs (AMD EPYC, Intel Xeon).", "levels of the glass in our DFT code, once with HSE06 and twice with dielectric-dependent PBE0, 6 runs (112 atoms): 199 to 477 s each on 16 vCPUs (AMD EPYC, Intel Xeon).", "melt and quench of the insulator on the channel with PET-MAD, 10 runs (254 atoms): 724 to 1,937 s each on 16 vCPUs (AMD EPYC, Intel Xeon).", "r²SCAN relaxation of the stack in our DFT code, 10 runs (254 atoms): 180 to 504 s each on 16 vCPUs (AMD EPYC)."]}